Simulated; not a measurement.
{"formula": "C12H14Cl2N2OSZn", "space_group": "P-1", "property": "effective masses", "method": {"name": "r²SCAN+rVV10 without spin–orbit coupling or phonons, as the bare bands' conductivity masses, averaged over each edge's carriers at 300 K", "program": "The DFT code and BoltzTraP2 26.3.1"}, "notes": ["A carrier's mass is the harmonic mean over directions.", "The distance to the next band is the least at one k-point, among the states within 0.1 eV of the edge.", "A density-of-states mass gives the effective density of states at 300 K, and can lie under the conductivity mass where a band isn't parabolic.", "Values are capped at 50 mₑ. A heavier mass is only rough, and the interpolation's noise can make it far too light.", "Coordinates of k are in the reciprocal axes of the conventional cell.", "The remaining notes are on the crystal's structure and ground state.", "In a crystal of molecules, the gap in r²SCAN+rVV10 was typically 35 to 45% narrower than by G₀W₀ in our tests."], "caution": "Some of these results are doubtful; see the notes after them.", "values": {"electron_mass_mₑ": 16, "electron_masses_by_direction_mₑ": {"at 3° from a": 12, "at 12° from [011]": 17, "at 15° from [01−1]": 23}, "electron_density_of_states_mass_mₑ": 10, "effective_density_of_conduction_states_at_300_K_per_cm3": 8e+20, "conduction_bottom_at": "zone-boundary point k = (0.5, 0, 0.5)", "distance_to_the_next_conduction_band_eV": 0.0, "hole_mass_mₑ": 14, "hole_masses_by_direction_mₑ": {"at 17° from [1−11]": 8.2, "at 18° from [10−1]": 15, "at 13° from [111]": "over 50"}, "hole_density_of_states_mass_mₑ": 8.4, "effective_density_of_valence_states_at_300_K_per_cm3": 6.2e+20, "valence_top_at": "zone-boundary point k = (0, 0.5, 0.5)", "distance_to_the_next_valence_band_eV": 0.01}, "structure": {"cell": {"a": 7.724, "b": 9.402, "c": 9.803, "alpha": 84.29, "beta": 87.11, "gamma": 84.91}, "sites": [["N", "2i", 0.1111, 0.1927, 0.451], ["N", "2i", 0.3248, 0.0061, 0.3311], ["H", "2i", 0.0195, 0.8382, 0.1646], ["H", "2i", 0.0306, 0.6122, 0.5687], ["H", "2i", 0.1225, 0.6194, 0.3194], ["H", "2i", 0.1664, 0.9688, 0.738], ["H", "2i", 0.1491, 0.4318, 0.825], ["H", "2i", 0.2517, 0.8454, 0.9986], ["H", "2i", 0.2985, 0.4301, 0.9572], ["H", "2i", 0.317, 0.8128, 0.639], ["H", "2i", 0.3482, 0.6756, 0.0714], ["H", "2i", 0.3435, 0.5266, 0.7925], ["H", "2i", 0.405, 0.7388, 0.8981], ["H", "2i", 0.4079, 0.2799, 0.7382], ["H", "2i", 0.4599, 0.952, 0.1549], ["H", "2i", 0.4818, 0.351, 0.488], ["Zn", "2i", 0.1945, 0.1988, 0.24], ["C", "2i", 0.0112, 0.2981, 0.5039], ["C", "2i", 0.016, 0.172, 0.7269], ["C", "2i", 0.0393, 0.707, 0.358], ["C", "2i", 0.122, 0.0629, 0.6724], ["C", "2i", 0.1685, 0.0772, 0.533], ["C", "2i", 0.2427, 0.4932, 0.868], ["C", "2i", 0.2852, 0.9704, 0.4647], ["C", "2i", 0.3014, 0.7369, 0.978], ["C", "2i", 0.3527, 0.8416, 0.5323], ["C", "2i", 0.4321, 0.9172, 0.2619], ["C", "2i", 0.4633, 0.7487, 0.4598], ["C", "2i", 0.5043, 0.7872, 0.3225], ["O", "2i", 0.0683, 0.7361, 0.7906], ["S", "2i", 0.1237, 0.6493, 0.9244], ["Cl", "2i", 0.2405, 0.13, 0.0198], ["Cl", "2i", 0.3239, 0.41, 0.2366]], "relaxed_in": "r²SCAN+rVV10", "starting_structure": "a measured one from the Crystallography Open Database"}, "ground_state": {"method": "r²SCAN+rVV10", "program": "dft", "energy_above_hull_meV_per_atom": 222, "magnetic_order": "none"}, "notes_on_the_results": {"notes": ["Holes, whose edge lies at the zone-boundary point k = (0, 0.5, 0.5): 8.16 mₑ at 17° from [1−11], 15.1 at 18° from [10−1] and 52 at 13° from [111], with a harmonic mean of 14.4. Their density-of-states mass, with all bands and valleys, is 8.45 mₑ. At the edge's own wavevector, the next band lies 0.16 eV lower. Among the states within 0.1 eV of the edge, that vertical distance falls to about 0.01 eV.", "HSE06 puts the valence top at zone-boundary point k = (0, 0, 0.5), so the holes' masses may differ from these.", "The remaining notes are on the crystal's structure and ground state.", "Its volume ends 6% smaller than in the measured structure from which it began. The calculation leaves out thermal and zero-point expansion."], "on_the_method": {"known_error": "We have no test on crystals of molecules or on bands as narrow as its electrons' and holes', whose masses depend strongly on the functional, and whose real carriers often hop as small polarons."}}, "run_times": {"this_property": ["r²SCAN+rVV10 single point with band energies, 5 runs (66 atoms, 18 k-points): from 14 s (bands at 1 k-point) to 2.1 min (bands at 320 k-points) on 16 vCPUs (Intel Xeon), summing to 5.0 min.", "BoltzTraP2, band interpolation and Boltzmann transport (66 atoms, 8 bands, 274 irreducible k-points): 3 s on 4 vCPUs (Intel Xeon).", "Together these used 80 vCPU-minutes."]}}